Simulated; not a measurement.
{"formula": "SrIrCl6", "space_group": "C2/c", "property": "lattice thermal conductivity", "of": {"temperature_K": 300}, "method": {"name": "the phonons' Boltzmann equation with three-phonon, four-phonon and isotope scattering but none by electrons or spins, and wave-like tunnelling between branches, on forces from r²SCAN+rVV10", "program": "The DFT code, phono3py 4.13 and FourPhonon 1.3, with our own scripts for the force constants", "known_error": "In our test on six metals, against the lattice's part in published calculations that have the electrons' scattering, three came within 15% and three were about 2 to 4 times too high, and four carbides and nitrides that we checked for their high values were 4 to 9 times too high."}, "notes": ["The crystal is taken as perfectly ordered, and any mixing of its elements on one kind of site, as in a solid solution, would usually lower the conductivity, and greatly if their masses differ widely.", "The conductivity is a mean over directions, for the perfect lattice as it is at 0 K, whether or not that survives to this temperature.", "The force constants were fitted to the forces in 86 randomly displaced supercells, without the long-range forces of Born charges, which need a gap.", "The forces are those of the ferromagnetic state that was calculated, at 0 K. Heat that the spins carry is left out, and so is their scattering of phonons. That scattering would lower the lattice's part, above all where the spins are disordered.", "The strongest bonds set the cubic forces' share, which says little of a loosely held atom.", "The carriers' medians are weighted by the heat that each mode carries, and that of the free path needn't be the product of the other two. These medians follow whichever modes still carry the heat, so more scattering can raise them.", "Branches are counted from the lowest at each wavevector.", "The phonons' mesh has 490 wavevectors, and a listed mode's share of the heat is that of all its equivalent wavevectors together. The modes nearest Γ also stand for the longer waves that the mesh misses, so their shares, and those of the lowest frequencies, depend on the mesh.", "Tunnelling between branches is in the conductivity, and is left out of the shares of the heat and of the medians.", "An element's sites are numbered in the order in which the structure lists them.", "The heat capacity and the diffusivity too are the vibrations' alone.", "The supercells' electrons are smeared by 0.2 eV, which weakens any anomaly that comes from the Fermi surface.", "Wavevectors q are in the reciprocal axes of the conventional cell.", "The values leave out spin–orbit coupling.", "The remaining notes are on the crystal's structure and ground state.", "Without a U, r²SCAN+rVV10 can turn an insulating oxide or halide with moments into a metal.", "The magnetic orders were compared without spin–orbit coupling, which is strong on Ir, and can change which is lowest.", "r²SCAN+rVV10 can give a metal moments that are too large, or that the real one lacks, and can choose the wrong order."], "caution": "Some of these results are doubtful; see the notes after them.", "values": {"conductivity_W_per_m_K": 0.73, "conductivity_by_axis_W_per_m_K": {"a": 0.7, "b": 0.58, "c": 0.92}, "isotopically_pure_conductivity_W_per_m_K": 0.74, "conductivity_in_100_nm_grains_W_per_m_K": 0.62, "conductivity_by_axis_within_one_100_nm_grain_W_per_m_K": {"a": 0.61, "b": 0.5, "c": 0.74}, "frequency_below_which_heat_is_carried_in_100_nm_grains_cm-1": {"50%": 31, "90%": 65}, "percent_of_heat_by_the_lowest_three_branches_in_100_nm_grains": 71, "lattice_thermal_diffusivity_mm2_per_s": 0.46, "isochoric_heat_capacity_MJ_per_m3_K": 1.59, "heat_carriers": {"median_free_path_nm": 14, "median_speed_km_per_s": 1.9, "median_lifetime_ps": 6.6, "percent_of_heat_capacity_that_carries_half_the_heat": 0.61}, "frequency_below_which_heat_is_carried_cm-1": {"50%": 28, "90%": 58}, "percent_of_heat_by_frequency_cm-1": {"0 to 20": 31, "20 to 40": 43, "40 to 60": 17, "60 to 80": 3, "80 to 100": 1, "100 to 120": 0, "over 120": 5}, "percent_of_heat_by_branch": {"1": 25, "2": 26, "3": 25, "4": 6, "5": 7, "6": 2, "7 to 48": 9}, "modes_that_carry_the_most_heat": [{"branch": 3, "at": "q = (0, 0, 1/5)", "equivalent_wavevectors": 2, "frequency_cm-1": 23, "speed_km_per_s": 3.5, "lifetime_ps": 25, "percent_of_heat": 4.7}, {"branch": 3, "at": "q = (0, 1/7, 1/5)", "equivalent_wavevectors": 4, "frequency_cm-1": 28, "speed_km_per_s": 3.0, "lifetime_ps": 13, "percent_of_heat": 3.0}, {"branch": 1, "at": "q = (1/7, 0, 0)", "equivalent_wavevectors": 2, "frequency_cm-1": 9, "speed_km_per_s": 2.3, "lifetime_ps": 44, "percent_of_heat": 2.7}, {"branch": 2, "at": "q = (1/7, 1/7, 0)", "equivalent_wavevectors": 4, "frequency_cm-1": 14, "speed_km_per_s": 2.2, "lifetime_ps": 24, "percent_of_heat": 2.6}, {"branch": 2, "at": "q = (0, 0, 1/5)", "equivalent_wavevectors": 2, "frequency_cm-1": 12, "speed_km_per_s": 1.9, "lifetime_ps": 48, "percent_of_heat": 2.6}, {"branch": 3, "at": "q = (0, 1/7, 0)", "equivalent_wavevectors": 2, "frequency_cm-1": 14, "speed_km_per_s": 2.4, "lifetime_ps": 25, "percent_of_heat": 1.9}, {"branch": 3, "at": "q = (1/7, 0, 0)", "equivalent_wavevectors": 2, "frequency_cm-1": 15, "speed_km_per_s": 2.9, "lifetime_ps": 18, "percent_of_heat": 1.7}, {"branch": 1, "at": "q = (0, 0, 1/5)", "equivalent_wavevectors": 2, "frequency_cm-1": 10, "speed_km_per_s": 2.0, "lifetime_ps": 28, "percent_of_heat": 1.6}], "heat_capacity_weighted_anharmonic_linewidth_percent_of_frequency": 5.1, "cubic_forces_at_classical_thermal_displacements_percent_of_harmonic": 18, "four_phonon_percent_of_heat_carrying_phonons_scattering": 13, "tunnelling_percent_of_conductivity": 19}, "structure": {"cell": {"a": 9.258, "b": 8.09, "c": 10.399, "beta": 94.68}, "sites": [["Sr", "4e", 0, 0.525, 0.25], ["Ir", "4c", 0.25, 0.25, 0], ["Cl", "8f", 0.0218, 0.1738, 0.9173], ["Cl", "8f", 0.1813, 0.4729, 0.503], ["Cl", "8f", 0.1857, 0.2131, 0.2117]], "relaxed_in": "r²SCAN+rVV10", "starting_structure": "a guess, made by putting other elements into another crystal's structure, and relaxing or resizing it with learned potentials"}, "ground_state": {"method": "r²SCAN+rVV10", "program": "dft", "energy_above_hull_meV_per_atom": 0, "magnetic_order": "ferromagnetic", "kind_of_order_is_decided_in_this_method": false}, "notes_on_the_results": {"notes": ["In r²SCAN+rVV10 the crystal has no gap, or one of under 0.1 eV. Heat that electrons carry, which is most of a good metal's, is left out, and so is their scattering of phonons. In our test, InAs, InSb and black phosphorus, whose calculated gaps are under 0.1 eV, came within 13% of their measured conductivities. Cu, TiC and θ-TaN came within 15% of the lattice's part in published calculations that have that scattering, but W was 4 times as high. Al was about 2 to 3.5 times as high as published even without it. TiN, HfN, TaC and NbC, which were checked for their high values, were 4 to 9 times as high as published lattice parts.", "The conductivity would be 14% higher without four-phonon scattering, and 1% lower in the relaxation-time approximation.", "Our own correction for the longest sound waves, which phono3py's mesh samples poorly, gives 13% of the conductivity.", "The grains' walls are taken to scatter every phonon. The conductivity in grains includes 0.14 W/(m K) of tunnelling, which was calculated again with the walls' scattering added to the modes' widths. The values by axis within one grain include tunnelling.", "Tunnelling isn't calculated again for the mean values without four-phonon scattering and with one isotope of each element, but is held at 0.14 W/(m K).", "By the fitted force constants, the lowest optical mode at Γ is 45 cm⁻¹, moving the atoms mostly along b, with 52% of its kinetic energy on Ir and 45% on Cl (17% on Cl2 and 16% on Cl1); and the lowest mode of the waves that double the cell, at q = (0, 0, 1/2), is 24 cm⁻¹, moving the atoms mostly along a, with 45% of its kinetic energy on Cl (17% on Cl1 and 15% on Cl3), 36% on Ir and 19% on Sr. Under 40 cm⁻¹ the fit can be off by tens of cm⁻¹, and can hide a weak instability. A mode can be low because its atoms are heavy, so these shares needn't show which atom is held most loosely.", "At 300 K its phonons are strongly damped. Heat then also shifts their frequencies, which is left out, and can change the value by a third or more.", "A separate calculation of its harmonic spectrum, by frozen waves, found no imaginary mode at its own wavevectors.", "The remaining notes are on the crystal's structure and ground state.", "The magnetic order is undecided, since the lowest states are too close to rank with confidence."]}, "run_times": {"this_property": ["Drawing of randomly displaced supercells: 1 s on 4 vCPUs (Intel Xeon).", "r²SCAN+rVV10 single point, 90 runs (spin-polarised): from 39 s (48 atoms, 18 k-points) to 9.5 min (80 atoms, 48 k-points) on 16 vCPUs (Intel Xeon), summing to 2.8 h.", "phono3py and FourPhonon, phonon Boltzmann transport with three-phonon scattering and randomly sampled four-phonon processes, after a fit of force constants to given forces (16 atoms, 490 three-phonon q-points): 8.1 min on 16 vCPUs (Intel Xeon).", "Together these used 48 vCPU-hours."]}}